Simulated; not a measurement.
{"formula": "CsCl", "space_group": "Pm-3m", "property": "the optical frequencies, with the atoms that move in each", "method": {"name": "lattice dynamics at Γ, starting from the crystal as relaxed in PBE0", "program": "our DFT code", "run_in": "PBE0", "as_run": ["Our DFT code calculated the vibrations at Γ by perturbation theory in PBE0, for the relaxed crystal."], "in_general": "The harmonic frequencies at the zone centre of the primitive cell are calculated in the ground state's own method and magnetic order, for a metal or an insulator. They leave out the longitudinal shift, anharmonicity and the rest of the zone, so they can't show that a crystal is stable. Against 15 or more crystals' measurements, r²SCAN's and HSE06's highest frequency was typically 2 or 3% off, more if soft. Our DFT code gives the force constants, or VASP the forces on displaced atoms, from which our own scripts take them. The scripts impose the crystal's symmetry and the acoustic sum rule, and find the modes."}, "notes": ["Our DFT code calculated the vibrations at Γ by perturbation theory in PBE0, for the relaxed crystal."], "structure": {"cell": {"a": 4.169}, "sites": [["Cs", "1a", 0, 0, 0], ["Cl", "1b", 0.5, 0.5, 0.5]], "relaxed_in": "PBE0", "starting_structure": "a measured one from the Crystallography Open Database"}, "values": {"lowest_optical_vibration_at_Γ_in_cm⁻¹": 81, "highest_vibration_at_Γ_without_the_longitudinal_shift_in_cm⁻¹": 81}, "notes_on_the_results": {"notes": ["Optical vibrations at Γ in cm⁻¹: 81 (×3). Its kinetic energy is 79% Cl and 21% Cs. In a polar crystal these are the transverse frequencies.", "Each element's frequency in cm⁻¹, if one of its atoms moved in every primitive cell, all in step, with the other atoms held, as a root mean square over sites and directions: Cs 37 and Cl 72. The root mean square of all the frequencies at Γ, with the three acoustic ones as zero, is 57 cm⁻¹."]}, "run_times": {"this_calculation": ["Our DFT code, PBE0 DFPT Γ-point phonons with their ground state (2 atoms, 128 k-points): 15 s on 16 vCPUs (Intel Xeon)."]}}